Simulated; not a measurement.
{"what": "The passage of one Sn atom through monolayer 1H-WS₂ with two neighbouring S vacancies in the upper face.", "series": ["Metals through monolayer 1H-WS₂ with two neighbouring S vacancies in the upper face (the metal changes)", "Sn through openings in monolayer 1H-WS₂ (the opening changes)"], "method": "Plane-wave PAW DFT in our DFT code, with a smooth cutoff about 330 eV, Gaussian smearing of 0.01 eV, a dipole correction and a search for lower electronic states at each minimum and top. Structures, and every value that names no other method, are from r²SCAN+rVV10 on Γ alone, at its own lattice constant. The values of HSE06+rVV10, rev-vdW-DF2, RPBE are single points at those structures, and not their own minima or saddles. HSE06's rVV10 has our DFT code's own fitted damping. RPBE has no dispersion. Each value under energies includes the change that r²SCAN+rVV10 gave on a Γ-centred 3×3 k-mesh. The periodic cell is neutral, with one guest, and the sheet free-standing, with no substrate, metal film or field. Energies are static, with no zero-point or thermal terms, and with collinear spin and no spin–orbit coupling.", "search": "The learned potential PET-MAD-S 1.6 proposed the structures: it dropped the atom on up to ten spots of each face (or of one, where they're alike) and put it at 16 random places in the sheet, all within 2.3 Å of the defect's middle, and relaxed 14 ways through, of which 2 had their minima relaxed in DFT. The minima and tops given here were then relaxed in r²SCAN+rVV10, with every atom free and the cell fixed, the tops by a climbing elastic band. The atom was also dropped into the widest channel in r²SCAN+rVV10 itself. The path is the lowest over all those hops, which may be joined through copies by symmetry. Hops that looked far lower than the highest weren't climbed. No path was tried on which the atom stays behind in place of one of the sheet's, so a lower route may exist.", "lab_check": "The barriers are unchecked, as we found no measured one for a metal's passage through a known opening. Against related measurements, mostly on supported sheets or bulk crystals, r²SCAN+rVV10 missed two of our marks. Taking a top under the free atom's energy plus 0.3 eV as passable, it gave 4 of 5 reported outcomes (3 of them inferred with DFT's help), but not the only one that was blocked, Au at bilayer silica. For K on graphene it gave a binding 46% (0.46 eV) stronger, and a height just over 7% lower, than those on graphite, against marks of 25% and 7%. It met our marks on 6 bond lengths in graphene's holes (1.2% off on average; 4 are EXAFS fits of N-doped carbon powders) and on adatoms' sites and magnetism (5 of 6 right, but not Co's site).", "known_errors": "The search can miss a lower path or minimum. A second one, with other random starts and twice the effort, moved 5 of 58 random cases' barriers by over 0.1 eV: one down by 0.4 eV (53%), and four up by 8 to 14%. Another learned potential led DFT to a barrier over 0.1 eV lower in 2 of 27 (by 4 to 5%), and to such a deeper minimum in 1 of 28 (by 7% of its binding). Cells about twice as large moved 10 barriers by 0.05 eV on average (1.5% of their mean, but 45% of the smallest), and their binding energies by up to 7%, though the cases that depend most on the k-mesh weren't among them. In 4 cases VASP, on the same structures, differed by up to 0.02 eV in the barrier (at most 8%) and up to 0.13 eV in the binding energy (29% of that one).", "definitions": "A minimum counts if the guest has pulled none of the sheet's atoms from its place and lies within 3.1 Å of the defect's axis, or else only where no other was found. A landing is the lowest such one that an atom dropped from that side relaxed into, which can lie within the sheet, or at which the proposed paths stopped at over 2.1 Å from the middle on that side, if the way from there has the same top. A barrier is the path's top over that landing, so it leaves out the energy to get away again afterwards. The binding energy is the free atom's and the empty sheet's, less that of the deepest minimum that counts, which needn't lie on the path. A height is over the sheet's middle plane, as that lies about the atom. The solid metal is β-Sn.", "empty_sheet": {"cell": "W27S52", "unstrained_lattice_constant_A": 3.17, "faces_are_alike": false, "widest_straight_channel_radius_to_the_nuclei_A": 1.66, "cell_moment_muB": {"r²SCAN+rVV10": 0.0, "HSE06+rVV10": 0.0, "rev-vdW-DF2": 0.0, "RPBE": 0.0}, "highest_filled_and_lowest_empty_level_from_the_upper_vacuum_eV": {"r²SCAN+rVV10": [-5.89, -4.6], "HSE06+rVV10": [-6.15, -4.44]}, "about": "This is the lowest form that was found from starts near the plain cut. One whose atoms have hopped to other sites could be lower.", "largest_move_as_the_opening_relaxed_A": 0.27}, "free_atom_moment_muB": {"r²SCAN+rVV10": 2.0, "HSE06+rVV10": 2.0, "rev-vdW-DF2": 2.0, "RPBE": 2.0}, "outcome": "In r²SCAN+rVV10 the cell's moment is 2 μB at the upper landing and 0 at the top, so the barrier assumes that the spin changes freely on the way.", "energies": {"barrier_from_above_eV": {"r²SCAN+rVV10": 5.75, "HSE06+rVV10": 5.94, "rev-vdW-DF2": 5.6, "RPBE": 5.58}, "barrier_from_below_eV": {"r²SCAN+rVV10": 3.99, "HSE06+rVV10": 3.94, "rev-vdW-DF2": 4.0, "RPBE": 4.14}, "binding_energy_eV": {"r²SCAN+rVV10": 3.13, "HSE06+rVV10": 3.44, "rev-vdW-DF2": 3.03, "RPBE": 2.2}, "top_over_the_free_atom_eV": {"r²SCAN+rVV10": 2.62, "HSE06+rVV10": 2.51, "rev-vdW-DF2": 2.57, "RPBE": 3.38}, "deepest_minimum_over_the_solid_metal_eV": {"r²SCAN+rVV10": 0.26}, "top_over_the_solid_metal_eV": {"r²SCAN+rVV10": 6.01}, "deepest_minimum_over_an_adatom_on_the_perfect_sheet_eV": {"r²SCAN+rVV10": -2.12, "HSE06+rVV10": -2.45, "rev-vdW-DF2": -2.0, "RPBE": -1.73}, "top_over_an_adatom_on_the_perfect_sheet_eV": {"r²SCAN+rVV10": 3.64, "HSE06+rVV10": 3.49, "rev-vdW-DF2": 3.6, "RPBE": 3.85}}, "agreement": {"barrier_from_above": "The 4 functionals span 0.36 eV (6% of r²SCAN+rVV10's value), and agree on the sign.", "binding_energy": "The 4 functionals span 1.24 eV (40% of r²SCAN+rVV10's value), and agree on the sign.", "top_over_the_free_atom": "The 4 functionals span 0.87 eV (33% of r²SCAN+rVV10's value), and agree on the sign."}, "rates": {"about": "log₁₀ of the passages a second of an atom at the upper landing, by Arrhenius's law with an assumed, and not calculated, attempt frequency of 10¹³ per second. It leaves out getting away on the far side, and the atom's leaving by easier ways.", "at_100_C": {"r²SCAN+rVV10": -64.7, "HSE06+rVV10": -67.2, "rev-vdW-DF2": -62.6, "RPBE": -62.4, "spread_in_decades": 4.9}, "at_400_C": {"r²SCAN+rVV10": -30.0, "HSE06+rVV10": -31.5, "rev-vdW-DF2": -28.9, "RPBE": -28.8, "spread_in_decades": 2.7}}, "landing_from_above": {"height_A": 2.35, "nearest_neighbours_A": {"W": [2.94, 2.94, 3.06]}, "guest_hirshfeld_moment_muB": 0.35, "guest_bader_charge_e": 0.45, "largest_move_of_a_sheet_atom_A": 0.14, "cell_moment_muB": {"r²SCAN+rVV10": 2.0, "HSE06+rVV10": 2.0, "rev-vdW-DF2": 2.0, "RPBE": 2.0}, "highest_filled_and_lowest_empty_level_from_the_upper_vacuum_eV": {"r²SCAN+rVV10": [-5.39, -4.89], "HSE06+rVV10": [-5.64, -4.75]}}, "landing_from_below": {"height_A": -3.71, "nearest_neighbours_A": {"S": [2.63, 2.63]}, "guest_hirshfeld_moment_muB": 0.63, "guest_bader_charge_e": 0.71, "largest_move_of_a_sheet_atom_A": 0.09, "cell_moment_muB": {"r²SCAN+rVV10": 0.0, "HSE06+rVV10": 0.0, "rev-vdW-DF2": 0.0, "RPBE": 0.0}, "highest_filled_and_lowest_empty_level_from_the_upper_vacuum_eV": {"r²SCAN+rVV10": [-5.07, -4.64], "HSE06+rVV10": [-5.32, -4.51]}}, "top_of_the_path": {"height_A": -2.12, "nearest_neighbours_A": {"S": [2.35, 2.39, 2.51], "W": [2.71]}, "guest_hirshfeld_moment_muB": 0.1, "guest_bader_charge_e": 1.03, "sheet_bonds_opened": ["S–W from 2.37 to 3.73 Å", "S–W from 2.38 to 3.74 Å"], "sheet_bonds_made": ["S–W from 3.72 to 2.50 Å"], "largest_move_of_a_sheet_atom_A": 1.03, "cell_moment_muB": {"r²SCAN+rVV10": 0.0, "HSE06+rVV10": 0.0, "rev-vdW-DF2": 0.0, "RPBE": 0.0}, "highest_filled_and_lowest_empty_level_from_the_upper_vacuum_eV": {"r²SCAN+rVV10": [-5.31, -5.03], "HSE06+rVV10": [-5.55, -4.96]}, "energy_of_bending_the_sheet_alone_eV": 6.58}, "path": {"about": "From above to below, in r²SCAN+rVV10, without the finer mesh. Energies count from the landing from above, and the images' include the smearing's entropy.", "steps": [{"minimum_eV": 0.0, "height_A": 2.35, "nearest_neighbours_A": {"W": [2.94, 2.94, 3.06]}}, {"hop": "climbed", "top_eV": 5.75, "images_height_A": [2.35, 1.43, 0.98, -0.23, -1.03, -2.12, -3.31, -3.32, -3.4], "images_eV": [0.0, 3.31, 5.38, 5.15, 5.28, 5.75, 2.05, 2.3, 1.88], "images_cell_moment_muB": [2.0, 0.0, 0.0, 0.0, 0.0, 0.0, 0.0, 0.0, 0.0], "its_dips_relaxed": [{"minimum_eV": 5.06, "height_A": -0.62, "nearest_neighbours_A": {"S": [2.35, 2.43], "W": [2.53, 2.69, 2.87, 2.98]}}, {"minimum_eV": 1.88, "height_A": -3.4, "nearest_neighbours_A": {"S": [2.57, 2.57, 2.71], "W": [3.37]}}]}, {"minimum_eV": 1.88, "height_A": -3.4, "nearest_neighbours_A": {"S": [2.57, 2.57, 2.71], "W": [3.36]}}, {"hop": "not climbed, as it looked far lower than the highest"}, {"minimum_eV": 1.86, "height_A": -3.68, "nearest_neighbours_A": {"S": [2.65, 2.65]}}, {"hop": "not climbed, as it looked far lower than the highest"}, {"minimum_eV": 1.77, "height_A": -3.71, "nearest_neighbours_A": {"S": [2.63, 2.63]}}], "crosses_this_far_from_the_axis_A": 1.2, "higher_paths_tops_eV": [7.24]}, "structures": {"about": "Cartesian positions in Å, from r²SCAN+rVV10, of the guest and of 24 of the sheet's atoms about its way.", "cell": [[14.265, 8.236, 0.0], [-14.265, 8.236, 0.0], [0.0, 0.0, 17.0]], "empty": ["W 2.26 -0.50 -0.12", "S 3.82 -1.36 1.51", "S 3.96 -1.36 -1.60", "S -3.84 1.38 1.53", "S -3.96 1.39 -1.59", "W -0.72 -0.42 -0.20", "S 0.77 -1.39 -1.75", "W -2.30 2.25 -0.09", "S -0.82 1.36 -1.75", "S -2.33 4.03 1.52", "S -2.40 4.11 -1.60", "W 0.70 2.21 -0.12", "S 2.15 1.24 1.50", "S 2.37 1.37 -1.62", "S 0.73 3.99 1.51", "S 0.80 4.10 -1.60", "W -2.32 -3.15 -0.02", "S -0.73 -4.01 1.53", "S -0.77 -4.12 -1.59", "W 0.80 -3.12 -0.10", "S 2.33 -4.03 1.52", "W -3.89 -0.43 -0.02", "S -2.17 -1.25 1.49", "S -2.35 -1.36 -1.65"], "landing_from_above": ["Sn -0.65 1.20 2.27", "W 2.28 -0.49 -0.10", "S 3.84 -1.37 1.52", "S 3.95 -1.35 -1.59", "S -3.90 1.37 1.56", "S -3.97 1.38 -1.57", "W -0.72 -0.50 -0.14", "S 0.80 -1.38 -1.73", "W -2.35 2.27 -0.04", "S -0.80 1.35 -1.64", "S -2.35 4.07 1.56", "S -2.39 4.12 -1.57", "W 0.78 2.23 -0.09", "S 2.28 1.28 1.52", "S 2.40 1.36 -1.61", "S 0.77 4.04 1.53", "S 0.80 4.12 -1.59", "W -2.34 -3.18 -0.03", "S -0.74 -4.03 1.52", "S -0.77 -4.12 -1.60", "W 0.79 -3.12 -0.09", "S 2.32 -4.03 1.52", "W -3.92 -0.45 0.00", "S -2.25 -1.34 1.52", "S -2.38 -1.37 -1.63"], "landing_from_below": ["Sn -0.15 -0.08 -3.85", "W 2.30 -0.43 -0.15", "S 3.82 -1.34 1.50", "S 3.97 -1.35 -1.61", "S -3.85 1.37 1.54", "S -3.98 1.38 -1.59", "W -0.79 -0.46 -0.17", "S 0.79 -1.35 -1.74", "W -2.33 2.22 -0.11", "S -0.78 1.36 -1.74", "S -2.33 4.00 1.51", "S -2.40 4.10 -1.60", "W 0.78 2.20 -0.15", "S 2.20 1.27 1.52", "S 2.43 1.40 -1.65", "S 0.75 3.98 1.50", "S 0.82 4.11 -1.61", "W -2.34 -3.16 -0.01", "S -0.74 -4.02 1.54", "S -0.79 -4.13 -1.59", "W 0.76 -3.12 -0.11", "S 2.31 -4.02 1.51", "W -3.90 -0.44 -0.01", "S -2.20 -1.27 1.53", "S -2.37 -1.37 -1.65"], "top_of_the_path": ["Sn -0.96 -0.15 -2.31", "W 2.53 -0.58 -0.16", "S 3.92 -1.40 1.57", "S 4.14 -1.47 -1.65", "S -3.75 1.40 1.38", "S -4.05 1.41 -1.71", "W -0.06 -0.35 0.24", "S 1.02 -1.53 -1.64", "W -2.33 2.39 -0.34", "S -0.91 2.19 -2.35", "S -2.32 4.02 1.43", "S -2.50 4.34 -1.68", "W 0.56 2.34 -0.33", "S 1.67 1.03 1.41", "S 2.38 1.35 -1.67", "S 0.67 3.96 1.42", "S 0.85 4.29 -1.70", "W -2.33 -3.21 -0.09", "S -0.76 -4.01 1.54", "S -0.76 -4.19 -1.60", "W 0.84 -3.24 -0.08", "S 2.35 -4.06 1.58", "W -3.94 -0.42 -0.15", "S -2.10 -1.20 1.24", "S -2.79 -1.66 -1.97"]}, "run_times": ["relaxation with r²SCAN+rVV10 in our DFT code (3 atoms): 5 s on 8 vCPUs (AMD EPYC).", "starting structures, relaxed by the learned potential PET-MAD-S 1.6 (79 atoms): 59 s on 4 vCPUs (AMD EPYC).", "r²SCAN+rVV10 relaxations in our DFT code, with searches for lower electronic states, 29 runs (79 to 80 atoms): 67 to 761 s each on 16 vCPUs (AMD EPYC, Intel Xeon).", "a search for resting places and paths, by the learned potential PET-MAD-S 1.6 (80 atoms): 2,279 s on 8 vCPUs (Intel Xeon).", "r²SCAN+rVV10 climbing elastic band in our DFT code, with a search for lower electronic states at its top, 2 runs (80 atoms): 1,272 to 3,426 s each on 16 vCPUs (AMD EPYC, Intel Xeon).", "single points in our DFT code, with searches for lower electronic states, by r²SCAN+rVV10, rev-vdW-DF2, RPBE, 5 runs (1 to 80 atoms): 109 to 1,158 s each on 16 vCPUs (AMD EPYC, Intel Xeon).", "HSE06+rVV10 single point in our DFT code, started from r²SCAN+rVV10's, with searches for lower electronic states, 3 runs (80 atoms): 30 to 61 s each on one H100.", "single points in our DFT code, with searches for lower electronic states, by r²SCAN+rVV10 (79 atoms): 246 s on 16 vCPUs (Intel Xeon).", "HSE06+rVV10 single point in our DFT code, started from r²SCAN+rVV10's, with searches for lower electronic states, 2 runs (1 to 79 atoms): 22 to 23 s each on one H200.", "r²SCAN+rVV10 relaxation of the solid metal in our DFT code (2 atoms): 19 s on 8 vCPUs (AMD EPYC)."]}